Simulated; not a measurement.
{"material": "amorphous Ti₀.₉Sc₀.₁O₁.₉₅ on 4H-SiC", "family": "amorphous insulators on GaN and silicon carbide", "design": {"channel": "4H-SiC", "host": "Ti", "guest": "Sc", "share": 0.1, "nitrogen": 0}, "what": "one periodic stack of amorphous Ti₀.₉Sc₀.₁O₁.₉₅ and 4H-SiC(0001), with two interfaces", "formula": "Sc4Ti31C120H24O80Si120", "method": "Quenched from the melt with the learned potential PET-MAD, and partly relaxed in r²SCAN with the channel's inner planes held. The barriers use this stack's line-up, HSE06 edges for the channel, and dielectric-dependent PBE0 edges for the vibrating glass. The channel is two mirrored halves, whose backs are capped with hydrogen and face each other across a gap.", "check_against_measurements": {"summary": "Barriers for holes were compared with 18 photoemission values from three groups, mostly of simple oxides on GaN. A change of insulator within one group's values was 0.63 eV off, against 1.03 eV for predicting no change, but among the metal oxides alone it was hardly better than predicting no change. Barriers for electrons failed the same check (1.6 eV off, no better than no change), and oxynitrides, the interface's own dipole and the other properties are unchecked.", "properties": {"barrier for holes": {"bar": "missed, with an error in a change of 0.63 eV, where 0.5 was allowed and predicting no change gives 1.03", "least_change_taken_as_resolved": "0.65 eV"}}, "failed": {"barrier for electrons": "an error in a change of 1.63 eV, against a bar of 0.50 and 1.60 for predicting no change"}}, "known_limit": "Against 12 measured cases on GaN and SiC, ten of this method's conduction edges were within about 0.8 eV, as often high as low. MgO's was about 3 eV too low, and that of an oxide of Al and Ti 1.5 eV too high. So a change in the barrier for electrons between insulators was no better than predicting none.", "caveats": ["By our own rule, a cell is partly crystallised if its cations' strongest Bragg peak is over half a perfect crystal's. Glassy ones have 0.15 to 0.4 of it, and some lie between.", "The hybrid's gaps of these glasses can miss those of real films by about 2 eV either way. Silica's is 9.9 eV against a measured 8.9 (Afanas'ev and Stesmans, 2000), and MgO's barriers on GaN are 2.3 eV for holes and 0.1 for electrons, against a measured 1.2 and 2.8 (Supardan and colleagues, 2019)."], "quench_ps": 13.8, "partly_crystallised": false, "strongest_bragg_peak_of_the_cations": 0.316, "barriers_ev": {"electrons": -0.375, "holes": 2.002}, "r2scan_gap_at_one_k_point_ev": 1.765, "largest_force_left_ev_angstrom": 0.077, "structure_from_learned_potential": {"lattice_angstrom": [[9.228, 5.328, 0.0], [-9.228, 5.328, 0.0], [0.0, 0.0, 45.098]], "sites_fractional": [["Si", 0.9995, 0.5039, 0.6075], ["Si", 0.1646, 0.8391, 0.6077], ["Si", 0.9971, 0.0037, 0.6076], ["Si", 0.1667, 0.3377, 0.6083], ["Si", 0.3359, 0.6718, 0.6079], ["Si", 0.328, 0.1683, 0.6089], ["Si", 0.4996, 0.5053, 0.608], ["Si", 0.6657, 0.8377, 0.6088], ["Si", 0.4981, 0.0047, 0.6068], ["Si", 0.6658, 0.3407, 0.6078], ["Si", 0.8298, 0.6709, 0.6079], ["Si", 0.8314, 0.175, 0.6082], ["C", 0.1671, 0.6712, 0.5949], ["C", 0.3315, 0.0042, 0.5935], ["C", 0.1639, 0.169, 0.5937], ["C", 0.3337, 0.5041, 0.5937], ["C", 0.5012, 0.8385, 0.5937], ["C", 0.4971, 0.336, 0.5948], ["C", 0.6648, 0.6711, 0.5936], ["C", 0.8309, 0.0056, 0.5948], ["C", 0.6651, 0.1729, 0.5938], ["C", 0.833, 0.5054, 0.5936], ["C", 0.9966, 0.836, 0.5937], ["C", 0.9998, 0.3373, 0.5938], ["Si", 0.1668, 0.6673, 0.5523], ["Si", 0.3328, 0.0009, 0.5519], ["Si", 0.1662, 0.1669, 0.5521], ["Si", 0.3335, 0.5007, 0.5521], ["Si", 0.5004, 0.8339, 0.552], ["Si", 0.4992, 0.3335, 0.5524], ["Si", 0.6661, 0.6675, 0.552], ["Si", 0.8328, 0.001, 0.5524], ["Si", 0.6665, 0.168, 0.5519], ["Si", 0.8332, 0.5009, 0.5519], ["Si", 0.9992, 0.8336, 0.552], ["Si", 0.0, 0.3337, 0.5521], ["C", 0.1667, 0.5, 0.538], ["C", 0.3333, 0.8333, 0.538], ["C", 0.1667, 1.0, 0.538], ["C", 0.3333, 0.3333, 0.538], ["C", 0.5, 0.6667, 0.538], ["C", 0.5, 0.1667, 0.538], ["C", 0.6667, 0.5, 0.538], ["C", 0.8333, 0.8333, 0.538], ["C", 0.6667, 1.0, 0.538], ["C", 0.8333, 0.3333, 0.538], ["C", 0.0, 0.6667, 0.538], ["C", 0.0, 0.1667, 0.538], ["Si", 0.1667, 0.5, 0.496], ["Si", 0.3333, 0.8333, 0.496], ["Si", 0.1667, 1.0, 0.496], ["Si", 0.3333, 0.3333, 0.496], ["Si", 0.5, 0.6667, 0.496], ["Si", 0.5, 0.1667, 0.496], ["Si", 0.6667, 0.5, 0.496], ["Si", 0.8333, 0.8333, 0.496], ["Si", 0.6667, 1.0, 0.496], ["Si", 0.8333, 0.3333, 0.496], ["Si", 0.0, 0.6667, 0.496], ["Si", 0.0, 0.1667, 0.496], ["C", 0.1667, 0.6667, 0.482], ["C", 0.3333, 0.0, 0.482], ["C", 0.1667, 0.1667, 0.482], ["C", 0.3333, 0.5, 0.482], ["C", 0.5, 0.8333, 0.482], ["C", 0.5, 0.3333, 0.482], ["C", 0.6667, 0.6667, 0.482], ["C", 0.8333, 0.0, 0.482], ["C", 0.6667, 0.1667, 0.482], ["C", 0.8333, 0.5, 0.482], ["C", 0.0, 0.8333, 0.482], ["C", 0.0, 0.3333, 0.482], ["Si", 0.1667, 0.6667, 0.4402], ["Si", 0.3333, 0.0, 0.4402], ["Si", 0.1667, 0.1667, 0.4402], ["Si", 0.3333, 0.5, 0.4402], ["Si", 0.5, 0.8333, 0.4402], ["Si", 0.5, 0.3333, 0.4402], ["Si", 0.6667, 0.6667, 0.4402], ["Si", 0.8333, 0.0, 0.4402], ["Si", 0.6667, 0.1667, 0.4402], ["Si", 0.8333, 0.5, 0.4402], ["Si", 0.0, 0.8333, 0.4402], ["Si", 0.0, 0.3333, 0.4402], ["C", 1.0, 0.5, 0.4263], ["C", 0.1667, 0.8333, 0.4263], ["C", 0.0, 0.0, 0.4263], ["C", 0.1667, 0.3333, 0.4263], ["C", 0.3333, 0.6667, 0.4263], ["C", 0.3333, 0.1667, 0.4263], ["C", 0.5, 0.5, 0.4263], ["C", 0.6667, 0.8333, 0.4263], ["C", 0.5, 1.0, 0.4263], ["C", 0.6667, 0.3333, 0.4263], ["C", 0.8333, 0.6667, 0.4263], ["C", 0.8333, 0.1667, 0.4263], ["Si", 1.0, 0.5, 0.3843], ["Si", 0.1667, 0.8333, 0.3843], ["Si", 0.0, 0.0, 0.3843], ["Si", 0.1667, 0.3333, 0.3843], ["Si", 0.3333, 0.6667, 0.3843], ["Si", 0.3333, 0.1667, 0.3843], ["Si", 0.5, 0.5, 0.3843], ["Si", 0.6667, 0.8333, 0.3843], ["Si", 0.5, 1.0, 0.3843], ["Si", 0.6667, 0.3333, 0.3843], ["Si", 0.8333, 0.6667, 0.3843], ["Si", 0.8333, 0.1667, 0.3843], ["C", 0.1667, 0.6667, 0.3704], ["C", 0.3333, 0.0, 0.3704], ["C", 0.1667, 0.1667, 0.3704], ["C", 0.3333, 0.5, 0.3704], ["C", 0.5, 0.8333, 0.3704], ["C", 0.5, 0.3333, 0.3704], ["C", 0.6667, 0.6667, 0.3704], ["C", 0.8333, 0.0, 0.3704], ["C", 0.6667, 0.1667, 0.3704], ["C", 0.8333, 0.5, 0.3704], ["C", 0.0, 0.8333, 0.3704], ["C", 0.0, 0.3333, 0.3704], ["H", 0.1667, 0.6667, 0.3466], ["H", 0.3333, 0.0, 0.3466], ["H", 0.1667, 0.1667, 0.3466], ["H", 0.3333, 0.5, 0.3466], ["H", 0.5, 0.8333, 0.3466], ["H", 0.5, 0.3333, 0.3466], ["H", 0.6667, 0.6667, 0.3466], ["H", 0.8333, 0.0, 0.3466], ["H", 0.6667, 0.1667, 0.3466], ["H", 0.8333, 0.5, 0.3466], ["H", 0.0, 0.8333, 0.3466], ["H", 0.0, 0.3333, 0.3466], ["Si", 0.999, 0.4973, 0.9988], ["Si", 0.1662, 0.8297, 0.9994], ["Si", 0.9955, 0.9994, 0.999], ["Si", 0.1697, 0.3342, 0.9997], ["Si", 0.3309, 0.665, 0.0011], ["Si", 0.3323, 0.165, 1.0], ["Si", 0.5, 0.5029, 0.0009], ["Si", 0.6671, 0.8329, 0.9994], ["Si", 0.4996, 0.9994, 0.0014], ["Si", 0.6652, 0.3327, 0.0005], ["Si", 0.8291, 0.6653, 0.9997], ["Si", 0.8327, 0.1668, 0.0], ["C", 0.1641, 0.6637, 0.0141], ["C", 0.3313, 0.9981, 0.0142], ["C", 0.1653, 0.165, 0.0129], ["C", 0.333, 0.5001, 0.0147], ["C", 0.4994, 0.832, 0.0135], ["C", 0.4984, 0.3339, 0.0139], ["C", 0.666, 0.6677, 0.0147], ["C", 0.831, 0.9999, 0.014], ["C", 0.6671, 0.1671, 0.0145], ["C", 0.833, 0.4996, 0.0131], ["C", 0.9989, 0.8328, 0.0124], ["C", 0.0008, 0.3325, 0.0134], ["Si", 0.1659, 0.6659, 0.0558], ["Si", 0.3326, 0.9996, 0.0559], ["Si", 0.1662, 0.1662, 0.0554], ["Si", 0.3331, 0.4999, 0.0561], ["Si", 0.5001, 0.833, 0.0557], ["Si", 0.4997, 0.3335, 0.0558], ["Si", 0.6667, 0.6671, 0.056], ["Si", 0.8329, 0.9999, 0.0557], ["Si", 0.667, 0.1669, 0.0561], ["Si", 0.8335, 0.5, 0.0554], ["Si", 0.9998, 0.8334, 0.0551], ["Si", 0.0003, 0.3333, 0.0555], ["C", 0.1667, 0.5, 0.0697], ["C", 0.3333, 0.8333, 0.0697], ["C", 0.1667, 1.0, 0.0697], ["C", 0.3333, 0.3333, 0.0697], ["C", 0.5, 0.6667, 0.0697], ["C", 0.5, 0.1667, 0.0697], ["C", 0.6667, 0.5, 0.0697], ["C", 0.8333, 0.8333, 0.0697], ["C", 0.6667, 1.0, 0.0697], ["C", 0.8333, 0.3333, 0.0697], ["C", 0.0, 0.6667, 0.0697], ["C", 0.0, 0.1667, 0.0697], ["Si", 0.1667, 0.5, 0.1117], ["Si", 0.3333, 0.8333, 0.1117], ["Si", 0.1667, 1.0, 0.1117], ["Si", 0.3333, 0.3333, 0.1117], ["Si", 0.5, 0.6667, 0.1117], ["Si", 0.5, 0.1667, 0.1117], ["Si", 0.6667, 0.5, 0.1117], ["Si", 0.8333, 0.8333, 0.1117], ["Si", 0.6667, 1.0, 0.1117], ["Si", 0.8333, 0.3333, 0.1117], ["Si", 0.0, 0.6667, 0.1117], ["Si", 0.0, 0.1667, 0.1117], ["C", 0.1667, 0.6667, 0.1256], ["C", 0.3333, 0.0, 0.1256], ["C", 0.1667, 0.1667, 0.1256], ["C", 0.3333, 0.5, 0.1256], ["C", 0.5, 0.8333, 0.1256], ["C", 0.5, 0.3333, 0.1256], ["C", 0.6667, 0.6667, 0.1256], ["C", 0.8333, 0.0, 0.1256], ["C", 0.6667, 0.1667, 0.1256], ["C", 0.8333, 0.5, 0.1256], ["C", 0.0, 0.8333, 0.1256], ["C", 0.0, 0.3333, 0.1256], ["Si", 0.1667, 0.6667, 0.1675], ["Si", 0.3333, 0.0, 0.1675], ["Si", 0.1667, 0.1667, 0.1675], ["Si", 0.3333, 0.5, 0.1675], ["Si", 0.5, 0.8333, 0.1675], ["Si", 0.5, 0.3333, 0.1675], ["Si", 0.6667, 0.6667, 0.1675], ["Si", 0.8333, 0.0, 0.1675], ["Si", 0.6667, 0.1667, 0.1675], ["Si", 0.8333, 0.5, 0.1675], ["Si", 0.0, 0.8333, 0.1675], ["Si", 0.0, 0.3333, 0.1675], ["C", 1.0, 0.5, 0.1813], ["C", 0.1667, 0.8333, 0.1813], ["C", 0.0, 0.0, 0.1813], ["C", 0.1667, 0.3333, 0.1813], ["C", 0.3333, 0.6667, 0.1813], ["C", 0.3333, 0.1667, 0.1813], ["C", 0.5, 0.5, 0.1813], ["C", 0.6667, 0.8333, 0.1813], ["C", 0.5, 1.0, 0.1813], ["C", 0.6667, 0.3333, 0.1813], ["C", 0.8333, 0.6667, 0.1813], ["C", 0.8333, 0.1667, 0.1813], ["Si", 1.0, 0.5, 0.2233], ["Si", 0.1667, 0.8333, 0.2233], ["Si", 0.0, 0.0, 0.2233], ["Si", 0.1667, 0.3333, 0.2233], ["Si", 0.3333, 0.6667, 0.2233], ["Si", 0.3333, 0.1667, 0.2233], ["Si", 0.5, 0.5, 0.2233], ["Si", 0.6667, 0.8333, 0.2233], ["Si", 0.5, 1.0, 0.2233], ["Si", 0.6667, 0.3333, 0.2233], ["Si", 0.8333, 0.6667, 0.2233], ["Si", 0.8333, 0.1667, 0.2233], ["C", 0.1667, 0.6667, 0.2373], ["C", 0.3333, 0.0, 0.2373], ["C", 0.1667, 0.1667, 0.2373], ["C", 0.3333, 0.5, 0.2373], ["C", 0.5, 0.8333, 0.2373], ["C", 0.5, 0.3333, 0.2373], ["C", 0.6667, 0.6667, 0.2373], ["C", 0.8333, 0.0, 0.2373], ["C", 0.6667, 0.1667, 0.2373], ["C", 0.8333, 0.5, 0.2373], ["C", 0.0, 0.8333, 0.2373], ["C", 0.0, 0.3333, 0.2373], ["H", 0.1667, 0.6667, 0.261], ["H", 0.3333, 0.0, 0.261], ["H", 0.1667, 0.1667, 0.261], ["H", 0.3333, 0.5, 0.261], ["H", 0.5, 0.8333, 0.261], ["H", 0.5, 0.3333, 0.261], ["H", 0.6667, 0.6667, 0.261], ["H", 0.8333, 0.0, 0.261], ["H", 0.6667, 0.1667, 0.261], ["H", 0.8333, 0.5, 0.261], ["H", 0.0, 0.8333, 0.261], ["H", 0.0, 0.3333, 0.261], ["O", 0.8012, 0.828, 0.9136], ["O", 0.6846, 0.5357, 0.91], ["O", 0.5425, 0.8412, 0.8606], ["O", 0.6498, 0.3165, 0.9642], ["O", 0.3138, 0.9048, 0.8623], ["Ti", 0.512, 0.9409, 0.7553], ["O", 0.4973, 0.0101, 0.6427], ["O", 0.9864, 0.4936, 0.6439], ["O", 0.5819, 0.8196, 0.7543], ["O", 0.3521, 0.8231, 0.9141], ["O", 0.2264, 0.4789, 0.7738], ["O", 0.5063, 0.5076, 0.6449], ["Ti", 0.0268, 0.1, 0.8237], ["Ti", 0.841, 0.3556, 0.6654], ["O", 0.6284, 0.1284, 0.8593], ["Sc", 0.3192, 0.3502, 0.6723], ["Ti", 0.5392, 0.8454, 0.8192], ["O", 0.1777, 0.3441, 0.6437], ["O", 0.5127, 0.3178, 0.8639], ["O", 0.6715, 0.6972, 0.6935], ["Ti", 0.1493, 0.1276, 0.7343], ["O", 0.9602, 0.1712, 0.9171], ["O", 0.5895, 0.1828, 0.6979], ["Ti", 0.3591, 0.3983, 0.7747], ["O", 0.1566, 0.4977, 0.9196], ["Ti", 0.4753, 0.9482, 0.8875], ["Ti", 0.8425, 0.884, 0.6745], ["O", 0.3641, 0.0841, 0.8188], ["O", 0.9101, 0.3319, 0.7021], ["Ti", 0.8775, 0.4606, 0.7318], ["O", 0.3116, 0.165, 0.6451], ["O", 0.8665, 0.9747, 0.8525], ["O", 0.6771, 0.8342, 0.963], ["O", 0.4672, 0.5827, 0.9132], ["O", 0.4994, 0.5205, 0.9645], ["Ti", 0.5008, 0.1587, 0.9466], ["O", 0.0428, 0.6872, 0.9098], ["O", 0.3721, 0.5427, 0.6936], ["O", 0.4641, 0.3368, 0.7997], ["O", 0.6696, 0.8349, 0.6455], ["O", 0.5169, 0.3877, 0.6948], ["O", 0.6676, 0.7899, 0.8112], ["Ti", 0.0345, 0.3308, 0.7842], ["Sc", 0.9971, 0.7922, 0.7699], ["O", 0.1511, 0.7931, 0.8039], ["O", 0.5505, 0.9987, 0.7955], ["Sc", 0.8775, 0.6561, 0.8857], ["O", 0.9937, 0.7979, 0.8529], ["O", 0.9082, 0.3338, 0.7563], ["O", 0.3533, 0.4222, 0.8499], ["O", 0.9996, 0.4895, 0.9625], ["O", 0.3238, 0.6567, 0.9642], ["O", 0.3559, 0.6818, 0.6437], ["Ti", 0.5164, 0.1784, 0.7947], ["O", 0.0033, 0.6195, 0.7507], ["Ti", 0.6662, 0.6489, 0.9381], ["Ti", 0.6621, 0.2788, 0.8782], ["Ti", 0.6423, 0.7032, 0.738], ["O", 0.1291, 0.9688, 0.7484], ["Ti", 0.825, 0.7809, 0.8271], ["O", 0.9762, 0.0039, 0.9631], ["O", 0.9751, 0.9322, 0.8033], ["O", 0.161, 0.8571, 0.6433], ["O", 0.819, 0.4706, 0.859], ["O", 0.8102, 0.6673, 0.6442], ["O", 0.3585, 0.7055, 0.8116], ["O", 0.5026, 0.011, 0.9652], ["O", 0.3377, 0.2743, 0.7439], ["Ti", 0.48, 0.6995, 0.6738], ["Ti", 0.3132, 0.5117, 0.9401], ["O", 0.1772, 0.1578, 0.6944], ["Ti", 0.7242, 0.8802, 0.8796], ["Ti", 0.2139, 0.668, 0.7858], ["Ti", 0.5293, 0.2713, 0.7248], ["O", 0.8348, 0.6352, 0.8059], ["O", 0.9314, 0.1958, 0.8125], ["Ti", 0.9524, 0.3324, 0.9313], ["O", 0.1921, 0.3497, 0.9635], ["O", 0.6907, 0.083, 0.7387], ["Ti", 0.1588, 0.9861, 0.6707], ["O", 0.5119, 0.1346, 0.9068], ["O", 0.4904, 0.8541, 0.6962], ["O", 0.9897, 0.995, 0.6441], ["O", 0.1704, 0.8132, 0.9636], ["O", 0.2994, 0.9828, 0.6942], ["O", 0.3464, 0.1618, 0.9635], ["O", 0.8148, 0.502, 0.692], ["Ti", 0.679, 0.5283, 0.6722], ["O", 0.8024, 0.6564, 0.9638], ["O", 0.1728, 0.0955, 0.8487], ["Ti", 0.4676, 0.0019, 0.6819], ["Ti", 0.349, 0.2654, 0.8357], ["O", 0.3163, 0.7938, 0.7571], ["Ti", 0.8416, 0.0098, 0.9378], ["Ti", 0.1902, 0.9154, 0.8379], ["O", 0.8134, 0.759, 0.7505], ["Ti", 0.8658, 0.1649, 0.7254], ["O", 0.689, 0.3981, 0.7439], ["O", 0.0198, 0.1797, 0.7503], ["O", 0.8353, 0.1686, 0.9632], ["O", 0.1896, 0.2496, 0.8025], ["O", 0.8182, 0.3282, 0.9087], ["O", 0.5171, 0.5448, 0.7595], ["Sc", 0.5231, 0.5089, 0.8768], ["O", 0.4709, 0.1201, 0.7559], ["O", 0.6804, 0.3638, 0.6446], ["O", 0.8474, 0.0198, 0.6991], ["O", 0.9872, 0.8664, 0.6905], ["Ti", 0.1751, 0.6969, 0.9332], ["O", 0.8235, 0.1996, 0.6442], ["O", 0.7053, 0.3135, 0.8062], ["Ti", 0.8528, 0.4781, 0.8186], ["O", 0.6745, 0.976, 0.9065], ["O", 0.7065, 0.6918, 0.8624], ["O", 0.026, 0.4905, 0.8048]]}, "structure_after_r2scan": {"lattice_angstrom": [[9.228, 5.328, 0.0], [-9.228, 5.328, 0.0], [0.0, 0.0, 45.098]], "sites_fractional": [["Si", 0.0003, 0.5012, 0.6072], ["Si", 0.166, 0.8367, 0.6074], ["Si", 0.9987, 0.0014, 0.6072], ["Si", 0.1677, 0.3353, 0.6085], ["Si", 0.3371, 0.6697, 0.6081], ["Si", 0.329, 0.1661, 0.6083], ["Si", 0.5003, 0.5024, 0.6079], ["Si", 0.6659, 0.8346, 0.6086], ["Si", 0.499, 0.0022, 0.6065], ["Si", 0.6667, 0.3377, 0.6071], ["Si", 0.8307, 0.6684, 0.6078], ["Si", 0.8322, 0.1719, 0.6078], ["C", 0.1682, 0.669, 0.5951], ["C", 0.3326, 0.0022, 0.5935], ["C", 0.1648, 0.1674, 0.5937], ["C", 0.3343, 0.5023, 0.594], ["C", 0.5014, 0.8362, 0.5938], ["C", 0.4981, 0.3339, 0.5946], ["C", 0.6654, 0.6686, 0.5937], ["C", 0.8318, 0.003, 0.5949], ["C", 0.6657, 0.1702, 0.5936], ["C", 0.834, 0.5032, 0.5936], ["C", 0.9978, 0.8337, 0.5937], ["C", 0.0009, 0.3351, 0.5938], ["Si", 0.1671, 0.6669, 0.5523], ["Si", 0.333, 0.0006, 0.5518], ["Si", 0.1662, 0.1666, 0.552], ["Si", 0.3337, 0.5004, 0.5522], ["Si", 0.5004, 0.8334, 0.552], ["Si", 0.4993, 0.3331, 0.5522], ["Si", 0.6661, 0.667, 0.552], ["Si", 0.8329, 0.0005, 0.5523], ["Si", 0.6665, 0.1675, 0.5518], ["Si", 0.8334, 0.5007, 0.5518], ["Si", 0.9994, 0.8331, 0.5519], ["Si", 0.0003, 0.3333, 0.552], ["C", 0.1667, 0.5, 0.538], ["C", 0.3333, 0.8333, 0.538], ["C", 0.1667, 1.0, 0.538], ["C", 0.3333, 0.3333, 0.538], ["C", 0.5, 0.6667, 0.538], ["C", 0.5, 0.1667, 0.538], ["C", 0.6667, 0.5, 0.538], ["C", 0.8333, 0.8333, 0.538], ["C", 0.6667, 1.0, 0.538], ["C", 0.8333, 0.3333, 0.538], ["C", 0.0, 0.6667, 0.538], ["C", 0.0, 0.1667, 0.538], ["Si", 0.1667, 0.5, 0.496], ["Si", 0.3333, 0.8333, 0.496], ["Si", 0.1667, 1.0, 0.496], ["Si", 0.3333, 0.3333, 0.496], ["Si", 0.5, 0.6667, 0.496], ["Si", 0.5, 0.1667, 0.496], ["Si", 0.6667, 0.5, 0.496], ["Si", 0.8333, 0.8333, 0.496], ["Si", 0.6667, 1.0, 0.496], ["Si", 0.8333, 0.3333, 0.496], ["Si", 0.0, 0.6667, 0.496], ["Si", 0.0, 0.1667, 0.496], ["C", 0.1667, 0.6667, 0.482], ["C", 0.3333, 0.0, 0.482], ["C", 0.1667, 0.1667, 0.482], ["C", 0.3333, 0.5, 0.482], ["C", 0.5, 0.8333, 0.482], ["C", 0.5, 0.3333, 0.482], ["C", 0.6667, 0.6667, 0.482], ["C", 0.8333, 0.0, 0.482], ["C", 0.6667, 0.1667, 0.482], ["C", 0.8333, 0.5, 0.482], ["C", 0.0, 0.8333, 0.482], ["C", 0.0, 0.3333, 0.482], ["Si", 0.1667, 0.6667, 0.4402], ["Si", 0.3333, 0.0, 0.4402], ["Si", 0.1667, 0.1667, 0.4402], ["Si", 0.3333, 0.5, 0.4402], ["Si", 0.5, 0.8333, 0.4402], ["Si", 0.5, 0.3333, 0.4402], ["Si", 0.6667, 0.6667, 0.4402], ["Si", 0.8333, 0.0, 0.4402], ["Si", 0.6667, 0.1667, 0.4402], ["Si", 0.8333, 0.5, 0.4402], ["Si", 0.0, 0.8333, 0.4402], ["Si", 0.0, 0.3333, 0.4402], ["C", 1.0, 0.5, 0.4263], ["C", 0.1667, 0.8333, 0.4263], ["C", 0.0, 0.0, 0.4263], ["C", 0.1667, 0.3333, 0.4263], ["C", 0.3333, 0.6667, 0.4263], ["C", 0.3333, 0.1667, 0.4263], ["C", 0.5, 0.5, 0.4263], ["C", 0.6667, 0.8333, 0.4263], ["C", 0.5, 1.0, 0.4263], ["C", 0.6667, 0.3333, 0.4263], ["C", 0.8333, 0.6667, 0.4263], ["C", 0.8333, 0.1667, 0.4263], ["Si", 1.0, 0.5, 0.3843], ["Si", 0.1667, 0.8333, 0.3843], ["Si", 0.0, 0.0, 0.3843], ["Si", 0.1667, 0.3333, 0.3843], ["Si", 0.3333, 0.6667, 0.3843], ["Si", 0.3333, 0.1667, 0.3843], ["Si", 0.5, 0.5, 0.3843], ["Si", 0.6667, 0.8333, 0.3843], ["Si", 0.5, 1.0, 0.3843], ["Si", 0.6667, 0.3333, 0.3843], ["Si", 0.8333, 0.6667, 0.3843], ["Si", 0.8333, 0.1667, 0.3843], ["C", 0.1667, 0.6667, 0.3704], ["C", 0.3333, 0.0, 0.3704], ["C", 0.1667, 0.1667, 0.3704], ["C", 0.3333, 0.5, 0.3704], ["C", 0.5, 0.8333, 0.3704], ["C", 0.5, 0.3333, 0.3704], ["C", 0.6667, 0.6667, 0.3704], ["C", 0.8333, 0.0, 0.3704], ["C", 0.6667, 0.1667, 0.3704], ["C", 0.8333, 0.5, 0.3704], ["C", 0.0, 0.8333, 0.3704], ["C", 0.0, 0.3333, 0.3704], ["H", 0.1667, 0.6667, 0.3466], ["H", 0.3333, 0.0, 0.3466], ["H", 0.1667, 0.1667, 0.3466], ["H", 0.3333, 0.5, 0.3466], ["H", 0.5, 0.8333, 0.3466], ["H", 0.5, 0.3333, 0.3466], ["H", 0.6667, 0.6667, 0.3466], ["H", 0.8333, 0.0, 0.3466], ["H", 0.6667, 0.1667, 0.3466], ["H", 0.8333, 0.5, 0.3466], ["H", 0.0, 0.8333, 0.3466], ["H", 0.0, 0.3333, 0.3466], ["Si", 0.0011, 0.4964, 0.9986], ["Si", 0.1671, 0.8276, 0.9993], ["Si", 0.997, 0.997, 0.9991], ["Si", 0.1704, 0.3321, 0.9997], ["Si", 0.3321, 0.6631, 0.0011], ["Si", 0.334, 0.1632, 0.9996], ["Si", 0.5009, 0.5006, 0.0011], ["Si", 0.6681, 0.831, 0.9994], ["Si", 0.5003, 0.9975, 0.0015], ["Si", 0.6657, 0.3301, 0.0003], ["Si", 0.83, 0.663, 1.0], ["Si", 0.834, 0.1647, 0.9999], ["C", 0.1655, 0.6624, 0.0141], ["C", 0.3319, 0.9963, 0.014], ["C", 0.1666, 0.1632, 0.0127], ["C", 0.3337, 0.4983, 0.0147], ["C", 0.5003, 0.8304, 0.0134], ["C", 0.4995, 0.332, 0.0137], ["C", 0.6669, 0.6659, 0.0147], ["C", 0.8324, 0.9983, 0.014], ["C", 0.668, 0.1651, 0.0143], ["C", 0.834, 0.4973, 0.0128], ["C", 1.0, 0.8308, 0.0124], ["C", 0.0016, 0.331, 0.0132], ["Si", 0.1661, 0.6656, 0.0558], ["Si", 0.3326, 0.9992, 0.0557], ["Si", 0.1665, 0.1659, 0.0553], ["Si", 0.3332, 0.4996, 0.0561], ["Si", 0.5002, 0.8327, 0.0557], ["Si", 0.4998, 0.3331, 0.0557], ["Si", 0.6667, 0.6668, 0.056], ["Si", 0.833, 0.9996, 0.0557], ["Si", 0.6672, 0.1666, 0.0559], ["Si", 0.8335, 0.4994, 0.0553], ["Si", 1.0, 0.833, 0.0551], ["Si", 0.0003, 0.333, 0.0554], ["C", 0.1667, 0.5, 0.0697], ["C", 0.3333, 0.8333, 0.0697], ["C", 0.1667, 1.0, 0.0697], ["C", 0.3333, 0.3333, 0.0697], ["C", 0.5, 0.6667, 0.0697], ["C", 0.5, 0.1667, 0.0697], ["C", 0.6667, 0.5, 0.0697], ["C", 0.8333, 0.8333, 0.0697], ["C", 0.6667, 1.0, 0.0697], ["C", 0.8333, 0.3333, 0.0697], ["C", 0.0, 0.6667, 0.0697], ["C", 0.0, 0.1667, 0.0697], ["Si", 0.1667, 0.5, 0.1117], ["Si", 0.3333, 0.8333, 0.1117], ["Si", 0.1667, 1.0, 0.1117], ["Si", 0.3333, 0.3333, 0.1117], ["Si", 0.5, 0.6667, 0.1117], ["Si", 0.5, 0.1667, 0.1117], ["Si", 0.6667, 0.5, 0.1117], ["Si", 0.8333, 0.8333, 0.1117], ["Si", 0.6667, 1.0, 0.1117], ["Si", 0.8333, 0.3333, 0.1117], ["Si", 0.0, 0.6667, 0.1117], ["Si", 0.0, 0.1667, 0.1117], ["C", 0.1667, 0.6667, 0.1256], ["C", 0.3333, 0.0, 0.1256], ["C", 0.1667, 0.1667, 0.1256], ["C", 0.3333, 0.5, 0.1256], ["C", 0.5, 0.8333, 0.1256], ["C", 0.5, 0.3333, 0.1256], ["C", 0.6667, 0.6667, 0.1256], ["C", 0.8333, 0.0, 0.1256], ["C", 0.6667, 0.1667, 0.1256], ["C", 0.8333, 0.5, 0.1256], ["C", 0.0, 0.8333, 0.1256], ["C", 0.0, 0.3333, 0.1256], ["Si", 0.1667, 0.6667, 0.1675], ["Si", 0.3333, 0.0, 0.1675], ["Si", 0.1667, 0.1667, 0.1675], ["Si", 0.3333, 0.5, 0.1675], ["Si", 0.5, 0.8333, 0.1675], ["Si", 0.5, 0.3333, 0.1675], ["Si", 0.6667, 0.6667, 0.1675], ["Si", 0.8333, 0.0, 0.1675], ["Si", 0.6667, 0.1667, 0.1675], ["Si", 0.8333, 0.5, 0.1675], ["Si", 0.0, 0.8333, 0.1675], ["Si", 0.0, 0.3333, 0.1675], ["C", 1.0, 0.5, 0.1813], ["C", 0.1667, 0.8333, 0.1813], ["C", 0.0, 0.0, 0.1813], ["C", 0.1667, 0.3333, 0.1813], ["C", 0.3333, 0.6667, 0.1813], ["C", 0.3333, 0.1667, 0.1813], ["C", 0.5, 0.5, 0.1813], ["C", 0.6667, 0.8333, 0.1813], ["C", 0.5, 1.0, 0.1813], ["C", 0.6667, 0.3333, 0.1813], ["C", 0.8333, 0.6667, 0.1813], ["C", 0.8333, 0.1667, 0.1813], ["Si", 1.0, 0.5, 0.2233], ["Si", 0.1667, 0.8333, 0.2233], ["Si", 0.0, 0.0, 0.2233], ["Si", 0.1667, 0.3333, 0.2233], ["Si", 0.3333, 0.6667, 0.2233], ["Si", 0.3333, 0.1667, 0.2233], ["Si", 0.5, 0.5, 0.2233], ["Si", 0.6667, 0.8333, 0.2233], ["Si", 0.5, 1.0, 0.2233], ["Si", 0.6667, 0.3333, 0.2233], ["Si", 0.8333, 0.6667, 0.2233], ["Si", 0.8333, 0.1667, 0.2233], ["C", 0.1667, 0.6667, 0.2373], ["C", 0.3333, 0.0, 0.2373], ["C", 0.1667, 0.1667, 0.2373], ["C", 0.3333, 0.5, 0.2373], ["C", 0.5, 0.8333, 0.2373], ["C", 0.5, 0.3333, 0.2373], ["C", 0.6667, 0.6667, 0.2373], ["C", 0.8333, 0.0, 0.2373], ["C", 0.6667, 0.1667, 0.2373], ["C", 0.8333, 0.5, 0.2373], ["C", 0.0, 0.8333, 0.2373], ["C", 0.0, 0.3333, 0.2373], ["H", 0.1667, 0.6667, 0.261], ["H", 0.3333, 0.0, 0.261], ["H", 0.1667, 0.1667, 0.261], ["H", 0.3333, 0.5, 0.261], ["H", 0.5, 0.8333, 0.261], ["H", 0.5, 0.3333, 0.261], ["H", 0.6667, 0.6667, 0.261], ["H", 0.8333, 0.0, 0.261], ["H", 0.6667, 0.1667, 0.261], ["H", 0.8333, 0.5, 0.261], ["H", 0.0, 0.8333, 0.261], ["H", 0.0, 0.3333, 0.261], ["O", 0.8025, 0.8209, 0.9139], ["O", 0.6887, 0.5269, 0.9105], ["O", 0.5437, 0.8163, 0.8602], ["O", 0.6507, 0.3104, 0.9638], ["O", 0.3228, 0.8906, 0.8603], ["Ti", 0.5169, 0.8938, 0.7451], ["O", 0.5, 0.0043, 0.6426], ["O", 0.9879, 0.489, 0.6438], ["O", 0.5999, 0.7897, 0.7497], ["O", 0.3507, 0.8068, 0.9137], ["O", 0.2228, 0.4567, 0.7728], ["O", 0.5067, 0.5005, 0.6449], ["Ti", 0.0254, 0.0742, 0.822], ["Ti", 0.8456, 0.3497, 0.6651], ["O", 0.6355, 0.1112, 0.8579], ["Sc", 0.3215, 0.3401, 0.6718], ["Ti", 0.5332, 0.8039, 0.8187], ["O", 0.1803, 0.339, 0.644], ["O", 0.5251, 0.3054, 0.8646], ["O", 0.6739, 0.6838, 0.6917], ["Ti", 0.1565, 0.1079, 0.7347], ["O", 0.9627, 0.1611, 0.9169], ["O", 0.6004, 0.1749, 0.6978], ["Ti", 0.357, 0.3803, 0.7756], ["O", 0.1612, 0.4887, 0.9194], ["Ti", 0.4807, 0.9294, 0.8883], ["Ti", 0.8442, 0.8689, 0.6727], ["O", 0.3737, 0.0747, 0.8155], ["O", 0.9155, 0.3204, 0.7012], ["Ti", 0.8841, 0.4419, 0.7318], ["O", 0.3135, 0.1615, 0.6448], ["O", 0.8662, 0.9515, 0.8513], ["O", 0.679, 0.8311, 0.963], ["O", 0.4746, 0.5796, 0.9134], ["O", 0.5006, 0.5163, 0.9646], ["Ti", 0.5028, 0.1537, 0.946], ["O", 0.0421, 0.6728, 0.91], ["O", 0.377, 0.5372, 0.6933], ["O", 0.4553, 0.3652, 0.8063], ["O", 0.6686, 0.8285, 0.6453], ["O", 0.5217, 0.3765, 0.6955], ["O", 0.6607, 0.7475, 0.81], ["Ti", 0.033, 0.2992, 0.7838], ["Sc", 0.0026, 0.7665, 0.7696], ["O", 0.1585, 0.7722, 0.8028], ["O", 0.5554, 0.9527, 0.7936], ["Sc", 0.881, 0.6303, 0.8841], ["O", 0.9969, 0.7752, 0.8515], ["O", 0.9098, 0.3114, 0.7553], ["O", 0.3348, 0.3771, 0.8585], ["O", 0.0089, 0.4915, 0.9622], ["O", 0.3253, 0.6518, 0.9641], ["O", 0.3595, 0.6789, 0.6443], ["Ti", 0.5296, 0.113, 0.7936], ["O", 0.0186, 0.5965, 0.7514], ["Ti", 0.6699, 0.6429, 0.9382], ["Ti", 0.6698, 0.2582, 0.8781], ["Ti", 0.6495, 0.662, 0.7351], ["O", 0.1258, 0.9418, 0.7471], ["Ti", 0.8255, 0.7531, 0.8263], ["O", 0.9783, 0.9973, 0.963], ["O", 0.9683, 0.9044, 0.8016], ["O", 0.1662, 0.8535, 0.6432], ["O", 0.8221, 0.4456, 0.8574], ["O", 0.8131, 0.6643, 0.6443], ["O", 0.3509, 0.667, 0.812], ["O", 0.5037, 0.0079, 0.9651], ["O", 0.3432, 0.2418, 0.7467], ["Ti", 0.4828, 0.6931, 0.6739], ["Ti", 0.3182, 0.5073, 0.9403], ["O", 0.1811, 0.151, 0.695], ["Ti", 0.7265, 0.8624, 0.8788], ["Ti", 0.2123, 0.6375, 0.7846], ["Ti", 0.53, 0.2533, 0.7262], ["O", 0.8389, 0.6096, 0.8052], ["O", 0.9249, 0.1684, 0.8123], ["Ti", 0.9613, 0.3236, 0.9316], ["O", 0.1908, 0.3455, 0.9634], ["O", 0.6999, 0.0598, 0.7393], ["Ti", 0.1607, 0.9813, 0.6698], ["O", 0.5171, 0.1171, 0.9063], ["O", 0.4902, 0.8512, 0.7001], ["O", 0.994, 0.9901, 0.6438], ["O", 0.1716, 0.8091, 0.9634], ["O", 0.3089, 0.9892, 0.694], ["O", 0.35, 0.1589, 0.9631], ["O", 0.8174, 0.4914, 0.6922], ["Ti", 0.68, 0.511, 0.6712], ["O", 0.8054, 0.6527, 0.964], ["O", 0.1749, 0.0711, 0.8457], ["Ti", 0.4723, 0.0011, 0.6816], ["Ti", 0.3616, 0.2494, 0.8387], ["O", 0.3266, 0.7613, 0.7566], ["Ti", 0.844, 0.9999, 0.9381], ["Ti", 0.1969, 0.8963, 0.8362], ["O", 0.8181, 0.7077, 0.7478], ["Ti", 0.8713, 0.1485, 0.7237], ["O", 0.6948, 0.3792, 0.7435], ["O", 0.0201, 0.1568, 0.7483], ["O", 0.8391, 0.1641, 0.963], ["O", 0.1713, 0.221, 0.7982], ["O", 0.8263, 0.319, 0.9089], ["O", 0.5101, 0.51, 0.7549], ["Sc", 0.5249, 0.4928, 0.8786], ["O", 0.4823, 0.093, 0.7545], ["O", 0.6814, 0.3578, 0.6443], ["O", 0.8465, 0.0058, 0.6965], ["O", 0.992, 0.858, 0.6896], ["Ti", 0.1716, 0.6845, 0.9347], ["O", 0.8236, 0.1934, 0.6439], ["O", 0.6953, 0.2857, 0.8038], ["Ti", 0.8486, 0.4471, 0.8169], ["O", 0.6712, 0.9607, 0.905], ["O", 0.7106, 0.6726, 0.8625], ["O", 0.0219, 0.4607, 0.8044]]}, "definitions": "The barrier for holes is the channel's valence edge less the insulator's, and that for electrons is the insulator's conduction edge less the channel's. By our own rule, the glass's valence edge passes over one filled level for every 20 anions, which in oxides usually puts it 0.2 to 0.7 eV under the highest, and with nitrogen can put it further. Its conduction edge passes over up to as many empty levels that are spread over fewer than ten atoms.", "run_times": ["r²SCAN and HSE06 on the channel's crystal (8 atoms): 8 s on 16 vCPUs (Intel Xeon).", "melt, quench and vibrations of the glass with PET-MAD, 6 runs (106 atoms): 1,578 to 1,669 s each on 4 vCPUs (AMD EPYC).", "r²SCAN relaxation of the glass in the DFT code, 6 runs (106 atoms): 140 to 824 s each on 16 vCPUs (AMD EPYC, Intel Xeon).", "levels of the glass in the DFT code, once with HSE06 and twice with dielectric-dependent PBE0, 6 runs (106 atoms): 296 to 1,146 s each on 16 vCPUs (AMD EPYC, Intel Xeon).", "melt and quench of the insulator on the channel with PET-MAD, 10 runs (283 atoms): 790 to 1,764 s each on 16 vCPUs (AMD EPYC, Intel Xeon).", "r²SCAN relaxation of the stack in the DFT code, 10 runs (379 atoms): 223 to 620 s each on 16 vCPUs (AMD EPYC, Intel Xeon)."]}